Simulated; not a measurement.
{"formula": "Ca2YMoO6", "space_group": "P2_1/c", "property": "electric field gradients and quadrupole couplings", "method": {"name": "r²SCAN+U (U = 2.7 eV on Mo)", "program": "dft", "known_error": "In our tests on 74 crystals, none a known magnet or with a U, 83 quadrupole couplings lay typically 10% from the measured ones, but small ones can be far off, and in four salts with nearly degenerate d orbitals Fe's Mössbauer splittings were mostly 1.6 to 3 times too large."}, "notes": ["The gradients are for atoms at rest. Vzz is the tensor's principal value of largest size. A coupling is the size of eQVzz/h, for the isotope's tabulated quadrupole moment Q (Stone, IAEA, INDC(NDS)-0833, 2021). A site's number counts its element's sites in the structure's order.", "The gradients are those of the magnetic state, whose order, uneven filling of the orbitals or slight distortion can give a site a gradient or an asymmetry that the structure's symmetry forbids. Where it makes a site's atoms differ, the largest is given. An NQR line leaves out the hyperfine field of that order, which would split it.", "The remaining notes are on the crystal's structure and ground state.", "The gap in r²SCAN+U may be too narrow, but a U on Mo or W can also open a gap in a crystal that is really a metal.", "r²SCAN+U can choose the wrong magnetic order, or give one to a crystal that really has none.", "A U can give moments to a compound with one d electron that really has none, as it does the metal SrVO₃, and VO₂, whose ions really pair."], "caution": "Some of these results are doubtful; see the notes after them.", "structure": {"cell": {"a": 5.547, "b": 5.792, "c": 9.839, "beta": 125.08}, "sites": [["Ca", "4e", 0.2385, 0.0566, 0.7499], ["Y", "2a", 0, 0, 0], ["Mo", "2d", 0.5, 0, 0.5], ["O", "4e", 0.1656, 0.1762, 0.4492], ["O", "4e", 0.2564, 0.7099, 0.4354], ["O", "4e", 0.377, 0.0494, 0.2652]], "relaxed_in": "r²SCAN+U (U = 2.7 eV on Mo)", "starting_structure": "a calculated one from the Alexandria database"}, "values": {"sites": {"Ca": {"Vzz_1e21_V_per_m2": -3.05, "asymmetry": 0.63, "isotope": "43Ca", "quadrupole_coupling_size_MHz": 3.01, "highest_NQR_line_MHz": 0.618}, "Y": {"Vzz_1e21_V_per_m2": 5.15, "asymmetry": 0.79}, "Mo": {"Vzz_1e21_V_per_m2": 7.3, "asymmetry": 0.29, "isotope": "95Mo", "quadrupole_coupling_size_MHz": 3.88, "highest_NQR_line_MHz": 1.15}, "O1": {"Vzz_1e21_V_per_m2": 1.02, "asymmetry": 0.72, "Vzz_axis": "at 80° to its shortest bond (to Mo)", "isotope": "17O", "quadrupole_coupling_size_MHz": 0.632, "highest_NQR_line_MHz": 0.175}, "O2": {"Vzz_1e21_V_per_m2": -3.61, "asymmetry": 0.39, "Vzz_axis": "at 87° to its shortest bond (to Mo)", "isotope": "17O", "quadrupole_coupling_size_MHz": 2.24, "highest_NQR_line_MHz": 0.652}, "O3": {"Vzz_1e21_V_per_m2": -3.08, "asymmetry": 0.99, "isotope": "17O", "quadrupole_coupling_size_MHz": 1.91, "highest_NQR_line_MHz": 0.506}}}, "ground_state": {"method": "r²SCAN+U", "program": "dft", "energy_above_hull_meV_per_atom": 30, "magnetic_order": "ferromagnetic", "kind_of_order_is_decided_in_this_method": false}, "notes_on_the_results": {"notes": ["By Löwdin's projections, O1's p orbital along the axis of Vzz holds 1.65 electrons, and the two across it 1.66 each on average; O2's p orbital along the axis of Vzz holds 1.73 electrons, and the two across it 1.64 each on average; O3's p orbital along the axis of Vzz holds 1.73 electrons, and the two across it 1.64 each on average. These counts move charge from anions to cations, so they compare only between sites with like neighbours, and to about 0.03 electron. In our tests an imbalance of under 0.2 electron followed the gradient poorly.", "Where the asymmetry is near 1, Vzz's sign and axis say little.", "The remaining notes are on the crystal's structure and ground state.", "The magnetic order is undecided, since the lowest states are too close to rank with confidence.", "The gap depends on the order: in r²SCAN+U and on the same k-points, another state, with opposed spins and no net moment, has a gap that is 0.39 eV wider.", "The electrons with a U may settle in several states, and this is the lowest that a search found in this cell."]}, "run_times": {"this_property": ["r²SCAN+U single point with electric field gradients (20 atoms, 160 k-points, spin-polarised): 34 s on 16 vCPUs (AMD EPYC).", "r²SCAN+U single point (20 atoms, 160 k-points, spin-polarised): 51 s on 16 vCPUs (AMD EPYC).", "Together these used 23 vCPU-minutes."]}}